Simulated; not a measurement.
{"series": "Scattering at the faces of Al3Li (L12), flat and bare", "what_changes": "the face", "about": "These values are gathered from the members' own records, and the series may have further members that aren't given here. A pair of members is compared in the methods that have both. The methods disagree on it if two put it in opposite orders, each by more than any stated margin, and it's otherwise too close to tell if one is within that margin. Signs are counted likewise. A percentage is null where the mean size is within the margin. Agreement between methods doesn't show that they're right.", "quantities": [{"quantity": "drift_lost", "methods_and_checks": ["Plane-wave PAW DFT in the DFT code gave the probabilities with which the face reflects each Bloch state at the Fermi level of a half-infinite crystal into each other one. Boltzmann's equation then gave what that costs a current along the face, with the crystal's own band velocities and one mean free path for all states. Nothing is fitted. Each face is flat, and was relaxed in r²SCAN in its smallest repeat. All methods share those structures. Faces and their endings were chosen by their geometry, and not by their energies. drift_lost is 0 for a face that keeps every electron's velocity along it, and 1 for a diffuse one, and it passes 1 where electrons are turned back. One minus it is the specularity that gives a thick film the same resistivity under Fuchs' boundary condition on this crystal's own Fermi surface. That isn't the one that the free-electron formula would fit, nor the share that keeps its wavevector. The added resistivity times the thickness is for one such face on a film that is much thicker than the mean free path, and doesn't depend on that path. Both are means over the current's directions in the face, unless one is named. A point defect's cross-section is the rise in drift_lost over the flat bare face's, times the area for each defect. The atoms are frozen. Left out are roughness on scales beyond the cell, any conduction by surface states or by a covering layer itself, collisions while an electron lingers at the face, and a thin film's own quantised bands. This method missed its lab check. The main method differed from 14 measured rises in resistivity of thin single-crystal films, of 6 elemental metals, by a factor of 1.8 on average (all too low), with a guessed roughness or cover and the other face diffuse. In the one magnet it was over fourfold too low. It differed from 12 measured effects of covering or roughening a face by a factor of 2.0 on average, and on differences between one metal's covers did hardly better than predicting none. Nearly all of those measurements are from one laboratory. No compound has a firm check. Earlier calculations of scattering at faces missed too. For adsorbates in eight small cells, a cutoff of 570 eV, a thicker slab and a denser self-consistent mesh each moved drift_lost by at most 1.5%, four times the summed k-points by at most 3% (but one bare face's by 7%), and a deeper and finer relaxation by at most 6%. Cells 1.5 times as wide moved it by at most 3% for four rough faces and by +13% for an oxidised one, and raised four lone adsorbates' cross-sections by 0 to 23%. A smearing of 0.2 eV can itself change a face's reflections. Quantum wave packets, in tight-binding models fitted to DFT, were run on wide unrelaxed films 4 to 10 nm thick, with a lifetime of 15 fs. Their rise over the bulk's resistivity was the following multiple of this model's for the same finite film: 1.07 to 1.4 for rough Cu(111) and Cu(100), 1.4 to 1.6 for rough Rh(111), 1.6 to 2.4 for rough Mo(100), 0.8 to 0.9 for flat Cu(111), 1.2 to 1.3 for flat Rh(111), and 1.6 to 1.9 for flat Mo(100). On flat Cu(100) they gave a rise of 2 to 4%, where this model gives under 0.5%."], "members": [{"member": "Al3Li(100), ending in Al", "r²SCAN": 0.069, "PBEsol": 0.071, "LAK": 0.062}, {"member": "Al3Li(111)", "r²SCAN": 0.688, "PBEsol": 0.685, "LAK": 0.686}], "agreement": {"margin": 0.02, "all methods": {"on_each_member's_sign": {"agree": 2, "disagree": 0}, "on_each_pair's_order": {"agree": 1, "disagree": 0}}, "PBEsol against r²SCAN": {"on_each_member's_sign": {"agree": 2, "disagree": 0}, "on_each_pair's_order": {"agree": 1, "disagree": 0}, "mean_difference": -0.0005, "mean_absolute_difference_as_percent_of_the_mean_size": 0.7, "mean_absolute_difference_in_changes_between_members_as_percent_of_their_mean_size": 0.8}, "LAK against r²SCAN": {"on_each_member's_sign": {"agree": 2, "disagree": 0}, "on_each_pair's_order": {"agree": 1, "disagree": 0}, "mean_difference": -0.0045, "mean_absolute_difference_as_percent_of_the_mean_size": 1.2, "mean_absolute_difference_in_changes_between_members_as_percent_of_their_mean_size": 0.8}}}, {"quantity": "one face's added resistivity times the film's thickness, in µΩ cm nm", "methods_and_checks": ["Plane-wave PAW DFT in the DFT code gave the probabilities with which the face reflects each Bloch state at the Fermi level of a half-infinite crystal into each other one. Boltzmann's equation then gave what that costs a current along the face, with the crystal's own band velocities and one mean free path for all states. Nothing is fitted. Each face is flat, and was relaxed in r²SCAN in its smallest repeat. All methods share those structures. Faces and their endings were chosen by their geometry, and not by their energies. drift_lost is 0 for a face that keeps every electron's velocity along it, and 1 for a diffuse one, and it passes 1 where electrons are turned back. One minus it is the specularity that gives a thick film the same resistivity under Fuchs' boundary condition on this crystal's own Fermi surface. That isn't the one that the free-electron formula would fit, nor the share that keeps its wavevector. The added resistivity times the thickness is for one such face on a film that is much thicker than the mean free path, and doesn't depend on that path. Both are means over the current's directions in the face, unless one is named. A point defect's cross-section is the rise in drift_lost over the flat bare face's, times the area for each defect. The atoms are frozen. Left out are roughness on scales beyond the cell, any conduction by surface states or by a covering layer itself, collisions while an electron lingers at the face, and a thin film's own quantised bands. This method missed its lab check. The main method differed from 14 measured rises in resistivity of thin single-crystal films, of 6 elemental metals, by a factor of 1.8 on average (all too low), with a guessed roughness or cover and the other face diffuse. In the one magnet it was over fourfold too low. It differed from 12 measured effects of covering or roughening a face by a factor of 2.0 on average, and on differences between one metal's covers did hardly better than predicting none. Nearly all of those measurements are from one laboratory. No compound has a firm check. Earlier calculations of scattering at faces missed too. For adsorbates in eight small cells, a cutoff of 570 eV, a thicker slab and a denser self-consistent mesh each moved drift_lost by at most 1.5%, four times the summed k-points by at most 3% (but one bare face's by 7%), and a deeper and finer relaxation by at most 6%. Cells 1.5 times as wide moved it by at most 3% for four rough faces and by +13% for an oxidised one, and raised four lone adsorbates' cross-sections by 0 to 23%. A smearing of 0.2 eV can itself change a face's reflections. Quantum wave packets, in tight-binding models fitted to DFT, were run on wide unrelaxed films 4 to 10 nm thick, with a lifetime of 15 fs. Their rise over the bulk's resistivity was the following multiple of this model's for the same finite film: 1.07 to 1.4 for rough Cu(111) and Cu(100), 1.4 to 1.6 for rough Rh(111), 1.6 to 2.4 for rough Mo(100), 0.8 to 0.9 for flat Cu(111), 1.2 to 1.3 for flat Rh(111), and 1.6 to 1.9 for flat Mo(100). On flat Cu(100) they gave a rise of 2 to 4%, where this model gives under 0.5%."], "members": [{"member": "Al3Li(100), ending in Al", "r²SCAN": 1.06, "PBEsol": 1.05, "LAK": 0.97}, {"member": "Al3Li(111)", "r²SCAN": 9.96, "PBEsol": 9.68, "LAK": 10.12}], "agreement": {"margin": 0.3, "all methods": {"on_each_member's_sign": {"agree": 2, "disagree": 0}, "on_each_pair's_order": {"agree": 1, "disagree": 0}}, "PBEsol against r²SCAN": {"on_each_member's_sign": {"agree": 2, "disagree": 0}, "on_each_pair's_order": {"agree": 1, "disagree": 0}, "mean_difference": -0.145, "mean_absolute_difference_as_percent_of_the_mean_size": 2.6, "mean_absolute_difference_in_changes_between_members_as_percent_of_their_mean_size": 3.0}, "LAK against r²SCAN": {"on_each_member's_sign": {"agree": 2, "disagree": 0}, "on_each_pair's_order": {"agree": 1, "disagree": 0}, "mean_difference": 0.035, "mean_absolute_difference_as_percent_of_the_mean_size": 2.3, "mean_absolute_difference_in_changes_between_members_as_percent_of_their_mean_size": 2.8}}}]}